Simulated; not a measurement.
{"formula": "Ca5InGa2", "space_group": "I4/mcm", "property": "electric field gradients and quadrupole couplings", "method": {"name": "r²SCAN", "program": "dft", "known_error": "In our tests on 74 crystals, 83 quadrupole couplings of various elements lay typically 10% from the measured ones, and within 25% four times in five, though small ones can be far off."}, "notes": ["The gradients are for atoms at rest. Vzz is the tensor's principal value of largest size. A coupling is the size of eQVzz/h, for the isotope's tabulated quadrupole moment Q (Stone, IAEA, INDC(NDS)-0833, 2021). A site's number counts its element's sites in the structure's order.", "Spin–orbit coupling is left out, which can move the gradients at and beside In. In our tests it moved some heavy elements' by next to nothing, and Bi's in Bi₂Se₃ by over half."], "caution": "Some of these results are doubtful; see the notes after them.", "values": {"sites": {"Ca1": {"Vzz_1e21_V_per_m2": 1.02, "asymmetry": 0.0, "isotope": "43Ca", "quadrupole_coupling_size_MHz": 1.01, "highest_NQR_line_MHz": 0.216}, "Ca2": {"Vzz_1e21_V_per_m2": 1.6, "asymmetry": 0.43, "isotope": "43Ca", "quadrupole_coupling_size_MHz": 1.58, "highest_NQR_line_MHz": 0.332}, "In": {"Vzz_1e21_V_per_m2": 1.8, "asymmetry": 0.0, "isotope": "115In", "quadrupole_coupling_size_MHz": 33.6, "highest_NQR_line_MHz": 5.61}, "Ga": {"Vzz_1e21_V_per_m2": -7.11, "asymmetry": 0.27, "Vzz_axis": "at right angles to c (towards a neighbouring Ga)", "isotope": "69Ga", "quadrupole_coupling_size_MHz": 29.4, "highest_NQR_line_MHz": 14.9}}}, "structure": {"cell": {"a": 8.052, "c": 14.996}, "sites": [["Ca", "4c", 0, 0, 0], ["Ca", "16l", 0.1792, 0.6792, 0.1399], ["In", "4a", 0, 0, 0.25], ["Ga", "8h", 0.3919, 0.8919, 0]], "relaxed_in": "r²SCAN", "starting_structure": "a calculated one from the Alexandria database"}, "ground_state": {"method": "r²SCAN", "program": "dft", "energy_above_hull_meV_per_atom": 0, "magnetic_order": "none"}, "notes_on_the_results": {"notes": ["By Löwdin's projections, Ga's p orbital along the axis of Vzz holds 0.93 electrons, and the two across it 0.91 each on average. These counts move charge from anions to cations, so they compare only between sites with like neighbours, and to about 0.03 electron. In our tests an imbalance of under 0.2 electron followed the gradient poorly.", "At Ca1, Ca2 and In, a coarser mesh of k-points may change the gradient by up to a quarter, or by 0.04 × 10²¹ V/m² where it is small."]}, "run_times": {"this_property": ["r²SCAN single point with electric field gradients, 2 runs (16 atoms): 10 s (200 k-points) and 20 s (432 k-points) on 16 vCPUs (AMD EPYC).", "r²SCAN single point (16 atoms, 200 k-points): 16 s on 16 vCPUs (AMD EPYC).", "Together these used 12 vCPU-minutes."]}}